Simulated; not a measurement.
{"formula": "Zr4InBiN2", "space_group": "P-6m2", "property": "Bader charges", "method": {"name": "r²SCAN, with Bader's analysis of the density", "program": "our DFT code", "known_error": "In our tests on over 100 crystals, our DFT code's and VASP's mean charges of an element differed by 0.01 e in the median, and by about 0.3 e at most, in perchlorates, where our DFT code's match a calculation with all the electrons."}, "notes": ["A Bader charge is not an oxidation state: in a salt it's usually smaller, and in an alloy it also counts how the atoms share the space.", "Our own script averages the atoms' charges, and gives any maximum of the density on a bond between two like atoms of a non-metal or metalloid to those atoms.", "Electrons between the atoms, as in an electride, count as an atom's unless the density has a maximum there.", "The values leave out spin–orbit coupling."], "structure": {"cell": {"a": 3.377, "c": 14.453}, "sites": [["Zr", "2g", 0, 0, 0.3352], ["Zr", "2h", "1/3", "2/3", 0.1692], ["In", "1a", 0, 0, 0], ["Bi", "1d", "1/3", "2/3", 0.5], ["N", "2i", "2/3", "1/3", 0.2502]], "relaxed_in": "r²SCAN", "starting_structure": "a calculated one from the Open Quantum Materials Database"}, "values": {"mean_charges_e": {"Zr": 1.5, "In": -1.0, "Bi": -0.99, "N": -2.0}, "mean_basin_volumes_Å3": {"Zr": 14.8, "In": 28.7, "Bi": 28.8, "N": 13.0}}, "ground_state": {"method": "r²SCAN", "program": "our DFT code", "energy_above_hull_meV_per_atom": 106, "magnetic_order": "none"}, "run_times": {"this_property": ["Our DFT code, r²SCAN single point with Bader charges (8 atoms, 900 k-points): 42 s on 4 vCPUs (Intel Xeon)."]}}